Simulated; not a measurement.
{"formula": "TbInO3", "space_group": "P6_3cm", "property": "band gap", "method": {"name": "HSE06, without phonons or spin–orbit coupling", "program": "our DFT code", "known_error": "In our tests on six semiconductors with 4f electrons in the core, HSE06's gap was narrower than the measured one, mostly an edge of absorption, by 0.35 eV on average and by up to 0.6."}, "notes": ["HSE06's band edges were sought on its k-mesh, at points where the ground state's bands lie at or near their edges, and where its own levels pointed to a narrower gap. So a place that symmetry doesn't fix is usually taken from those bands, and is only rough.", "Real 4f levels can lie within the gap, and absorb light below it.", "The gap with spin–orbit coupling isn't calculated, since our PAW files with 4f electrons in the core are only scalar-relativistic.", "Spin–orbit coupling, which is left out, may narrow this gap.", "Coordinates of k are in the reciprocal axes of the conventional cell.", "The remaining notes are on the crystal's structure and ground state.", "Tb is calculated as trivalent, with its 4f electrons held in the core, so their moment and levels are left out. Its PAW file is pslibrary's, regenerated with an added f projector that was set by agreement with VASP."], "caution": "The crystal's structure or ground state is in some doubt; see the notes after the results.", "values": {"band_gap_eV": 3.52, "gap_type": "indirect", "valence_top_at": "near k = (0.38, 0, 0)", "conduction_bottom_at": "Γ", "least_direct_gap_eV": 3.77, "least_direct_gap_at": "Γ", "band_gap_with_spin_orbit_eV": null}, "structure": {"cell": {"a": 6.312, "c": 12.279}, "sites": [["Tb", "2a", 0, 0, 0], ["Tb", "4b", "1/3", "2/3", 0.0374], ["In", "6c", 0.3335, 0, 0.2712], ["O", "2a", 0, 0, 0.3027], ["O", "4b", "1/3", "2/3", 0.2429], ["O", "6c", 0.3053, 0, 0.1004], ["O", "6c", 0.3626, 0, 0.4402]], "relaxed_in": "r²SCAN", "starting_structure": "a measured one from the Crystallography Open Database"}, "ground_state": {"method": "r²SCAN", "program": "our DFT code", "energy_above_hull_meV_per_atom": 0, "band_gap_eV": 2.59, "magnetic_order_without_4f_moments": "none"}, "notes_on_the_results": {"notes": ["The remaining notes are on the crystal's structure and ground state.", "Learned potentials relaxed some other structures of this formula and put them higher, and DFT didn't calculate them, so one may still be lower.", "Tb's filled 4f level can really lie above the anions' bands, and narrow the gap greatly. Tb₂O₃'s measured optical gap is 3.8 eV (quoted by Gillen et al., arXiv:1208.0503), while in our test HSE06 gave 5.1 with Tb's 4f shell frozen."]}, "run_times": {"this_property": ["Our DFT code, HSE06 single point with band energies (30 atoms, 32 k-points, bands at 3 k-points): 6.3 min on 16 vCPUs (Intel Xeon)."]}}